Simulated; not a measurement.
{"formula": "CaZn3O4", "space_group": "Cm", "property": "Pockels effect", "method": {"name": "r²SCAN perturbation theory for χ⁽²⁾, the Raman tensors, the Born charges and the vibrations at Γ, in a clamped cell at 0 K and at low optical frequency", "program": "The DFT code, with our own scripts for combining those by Veithen, Gonze and Ghosez's formula", "known_error": "In our tests on ten bulk crystals with gaps over 1.5 eV in r²SCAN, a main entry was typically 16% from the measured one and 0.6 to 1.3 times it, but three or four times off against films of AlN and GaN, and other entries were rougher."}, "notes": ["r is in Voigt's notation, with x along a, y along b and z normal to both. Symmetry gives the entries that aren't listed, and all change sign in the inverted crystal.", "Each largest value is over all polarisations of the light and directions of the field. The field's sense, which isn't given, is the one that makes r positive, and its parts' signs follow that.", "A field E changes the refractive index n by −n³rE/2.", "The electrons' and the ions' parts are given for the six largest entries only.", "r²SCAN can make the gap of an oxide of Zn far too narrow and the electrons' response too large, as in our tests it made ZnO's d₃₃ three times what Zu et al. (arXiv:2304.14532) measured.", "The remaining notes are on the crystal's structure and ground state.", "The gap of an oxide of Zn, Cd, In or tetravalent Sn in r²SCAN is often half the real one."], "caution": "The crystal's structure or ground state is in some doubt; see the notes after the results.", "values": {"largest_r_pm_per_V": 1.88, "largest_n3r_pm_per_V": 14.9, "largest_n3r_over_the_permittivity_along_the_field_pm_per_V": 1.62, "of_the_largest_r": {"light_polarised": "at θ = 58° from z and φ = 0° from x", "field": "at θ = 58° from z and φ = 0° from x", "electrons_part_pm_per_V": 2.07, "ions_part_pm_per_V": -0.2, "clamped_permittivity_along_the_field": 9.28, "vibrations_that_give_most": [{"frequency_cm-1": 444, "part_pm_per_V": -0.18, "kinetic_energy": "78% on O and 20% on Ca"}, {"frequency_cm-1": 326, "part_pm_per_V": 0.12, "kinetic_energy": "81% on O and 19% on Zn"}, {"frequency_cm-1": 344, "part_pm_per_V": 0.1, "kinetic_energy": "82% on O and 17% on Zn"}]}, "r_pm_per_V": {"r13": -1.26, "r51": -1.2, "r33": 1.0, "r23": -0.89, "r62": 0.81, "r21": 0.56, "r31": -0.53, "r11": -0.49, "r53": -0.43, "r42": -0.37}, "electrons_parts_pm_per_V": {"r13": -1.3, "r51": -1.28, "r33": 1.13, "r23": -0.41, "r62": 0.61, "r21": 0.59}, "ions_parts_pm_per_V": {"r13": 0.04, "r51": 0.09, "r33": -0.13, "r23": -0.49, "r62": 0.2, "r21": -0.03}, "refractive_indices_for_light_polarised": {"at θ = 68° from z and φ = 180° from x": 1.986, "at θ = 22° from z and φ = 0° from x": 2.003, "along b": 2.017}}, "structure": {"cell": {"a": 12.103, "b": 3.374, "c": 5.784, "beta": 117.89}, "sites": [["Ca", "2a", 0, 0, 0], ["Zn", "2a", 0.2402, 0, 0.8913], ["Zn", "2a", 0.5006, 0, 0.4877], ["Zn", "2a", 0.7557, 0, 0.4133], ["O", "2a", 0.0552, 0, 0.6887], ["O", "2a", 0.3087, 0, 0.2922], ["O", "2a", 0.5742, 0, 0.2545], ["O", "2a", 0.7935, 0, 0.7895]], "relaxed_in": "r²SCAN", "starting_structure": "a calculated one from the Alexandria database"}, "ground_state": {"method": "r²SCAN", "program": "dft", "energy_above_hull_meV_per_atom": 100, "magnetic_order": "none"}, "notes_on_the_results": {"notes": ["The electrons' response keeps r²SCAN's own gap, which is about 1.8 eV on its k-mesh, though a mesh can miss the band edges. The cell is clamped, as above its acoustic resonances, so the part that a piezoelectric strain adds is left out.", "The product n³r is largest for about the same light and field as r.", "The ratio of n³r to the clamped permittivity along the field is largest for about the same light and field as n³r. That permittivity is 9.17.", "The remaining notes are on the crystal's structure and ground state.", "Learned potentials relaxed some other structures of this formula and put them higher, and DFT didn't calculate them, so one may still be lower."]}, "run_times": {"this_property": ["r²SCAN DFPT Raman tensors and χ⁽²⁾ with their ground state (8 atoms, 196 k-points, 600-point k-mesh for the density and further k-points of its own for the field's response): 2.0 min on 16 vCPUs (AMD EPYC).", "r²SCAN DFPT Γ-point phonons, permittivity and Born charges with their ground state (8 atoms, 135 k-points, further k-points of its own for the field's response): 37 s on 16 vCPUs (AMD EPYC).", "Together these used 42 vCPU-minutes."]}}